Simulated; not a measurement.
{"formula": "YbPdF4", "space_group": "I4/mcm", "property": "band gap", "method": {"name": "HSE06, without phonons or spin–orbit coupling", "program": "our DFT code", "known_error": "In our one test on a magnet of a 4d or 5d metal HSE06's gap was about 2 eV wider than the measured one, and in 44 magnetic insulators of 3d metals it missed by 0.7 eV on average."}, "notes": ["Whether the gap is direct is judged in the zone of the magnetic cell, which is twice as large as the crystal's primitive cell and folds its bands.", "Spin–orbit coupling, which is left out, splits a partly filled f shell, and may change this gap markedly.", "The remaining notes are on the crystal's structure and ground state.", "r²SCAN binds trivalent Yb too weakly, by about 0.6 eV for each Yb atom beyond its usual error, and divalent YbCl₂ by 0.4, in our tests against measurement. It also puts Yb's filled 4f levels too high, which narrows the gap of a compound of divalent Yb or closes it.", "r²SCAN can choose the wrong magnetic order, or give one to a crystal that really has none."], "caution": "The crystal's structure or ground state is in some doubt; see the notes after the results.", "structure": {"cell": {"a": 5.32, "c": 11.564}, "sites": [["Yb", "4a", 0, 0, 0.25], ["Pd", "4d", 0, 0.5, 0], ["F", "16l", 0.1891, 0.6891, 0.147]], "relaxed_in": "r²SCAN", "starting_structure": "a calculated one from the Open Quantum Materials Database"}, "values": {"band_gap_eV": 2.01, "gap_type": "direct", "least_direct_gap_eV": 2.01, "band_gap_with_spin_orbit_eV": null}, "ground_state": {"method": "r²SCAN", "program": "our DFT code", "energy_above_hull_meV_per_atom": 132, "band_gap_eV": 0.08, "band_gap_with_spin_orbit_eV": 0.08, "magnetic_order": "antiferromagnetic", "kind_of_order_is_decided_in_this_method": false}, "repeats": [{"of": "relaxation and ground state", "report": ["Where the record gives no value, any figure that this repeat has for it isn't a value either.", "VASP relaxed YbPdF₄ again in r²SCAN, from our DFT code's structure but with its own starting spins, with VASP's own PAW files and energies of the elements. Our DFT code's values are in brackets.", "It has space group I4/mcm, with a = 5.321 Å (5.320 Å), c = 11.574 Å (11.564 Å), and no atom shifted by more than 0.002 Å within the cell.", "Formation energy: −2.987 eV per atom (−2.970).", "Volume: 13.65 Å³ per atom (13.64).", "Gap in HSE06: 1.94 eV (2.01).", "Gap in r²SCAN: 0.00 eV (0.08).", "Net moment: 1.17 μB per formula unit (0.00).", "Largest site moment: 0.93 μB (0.93).", "Magnetism: undecided, since the lowest states are too close to rank with confidence. One has opposed spins and no net moment, and the results here are for another, which is ferrimagnetic, with a net moment of 1.17 μB per formula unit (μ₀M = 0.167 T). Yb spins are opposed in all of the Yb–Yb pairs at 3.76 Å and in none at 5.32 Å. The moments within atomic spheres, whose radii are about 0.4 of each atom's shortest bond and so grow with it, are Yb ±0.79, Pd 0.93, F 0.04 μB.", "This is the lowest state found from 16 collinear starts. On the structure relaxed from parallel spins, rougher runs with fewer k-points give the states these energies in meV per Yb or Pd atom, by the share of pairs that are opposed: half of Pd–Pd at 3.76 Å, none at 5.79 Å and half of Yb–Yb at 3.76 Å, −0.4; parallel, 0; half of Pd–Pd at 3.76 Å, all at 5.79 Å and half of Yb–Yb at 3.76 Å, +0.3; all of Pd–Pd at 3.76 Å, none at 5.79 Å and none of Yb–Yb at 3.76 Å, +1.0; this order (none of Pd–Pd at 3.76 Å, none at 5.79 Å and all of Yb–Yb at 3.76 Å), +1.5; Pd opposed to Yb, +3.0. The order that is lowest in the list has no final run to set against this one, so the pattern of the opposed spins is in doubt. The list leaves out further states, from +0.5 up."], "run_times": {"this_calculation": ["The learned potential PET-OMat, finite-difference Hessian to precondition DFT's relaxation, 6 runs (12 atoms): 7 to 11 s each on 4 vCPUs, summing to 54 s."]}}], "notes_on_the_results": {"notes": ["HSE06 with spin–orbit coupling isn't set up here for magnets. The change that the coupling makes in r²SCAN would leave a gap of 2.01 eV, but what it does to this partly filled shell there needn't hold in HSE06.", "The remaining notes are on the crystal's structure and ground state.", "The magnetic order is undecided, since the lowest states are too close to rank with confidence.", "The ground state's band edges weren't searched for again with spin–orbit coupling, so its gap with that may be too wide."]}, "run_times": {"this_property": ["Our DFT code, HSE06 single point (24 atoms, 32 k-points, spin-polarised): 15 min on 16 vCPUs (Intel Xeon)."]}}